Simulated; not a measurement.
{"formula": "BaMg2(AsO4)2", "space_group": "R-3", "property": "electronic permittivity and Born charges", "method": {"name": "HSE06 perturbation theory, with the ions held, on the structure from r²SCAN", "program": "dft", "known_error": "In our tests of HSE06 on 19 crystals without moments, the electronic permittivity was typically 2% from the measured one, and at worst 35% too low."}, "notes": ["The indices and the reflectance, at normal incidence, hold well below the gap and above the vibrations, and the polarisability is by Clausius and Mossotti's relation. A single permittivity is a mean over directions, and the single index and the reflectance follow from the mean electronic permittivity. The principal indices are listed lowest first, and the birefringence is their spread.", "Tensors have x along a and y in the plane of a and b, and a Born tensor is that of the atom at its site's listed position, with a row for each direction of the field. An element's sites are numbered in the structure's order.", "The structure's stability wasn't tested in HSE06.", "The remaining notes are on the crystal's structure and ground state.", "The gap in r²SCAN is typically 20 to 30% too narrow, by our tests."], "values": {"electronic_permittivity": 2.9, "refractive_index": 1.7, "principal_refractive_indices": [1.694, 1.709, 1.709], "birefringence": 0.015, "reflectance_below_the_gap": 0.068, "electronic_polarisability_Å3_per_formula_unit": 15.7, "electronic_permittivity_tensor": [[2.92, 0, 0], [0, 2.92, 0], [0, 0, 2.87]], "born_charges_e": [{"site": "Ba", "mean": 2.68, "tensor": [[2.76, -0.05, 0], [0.05, 2.76, 0], [0, 0, 2.51]]}, {"site": "Mg", "mean": 2.21, "tensor": [[2.26, 0, 0], [0, 2.26, 0], [0, 0, 2.11]]}, {"site": "As", "mean": 3.31, "tensor": [[3.26, 0.05, 0], [-0.05, 3.26, 0], [0, 0, 3.41]]}, {"site": "O1", "mean": -1.59, "tensor": [[-1.46, 0, 0], [0, -1.46, 0], [0, 0, -1.84]]}, {"site": "O2", "mean": -1.76, "tensor": [[-1.66, -0.38, -0.19], [-0.37, -1.97, -0.41], [-0.14, -0.37, -1.64]]}]}, "structure": {"cell": {"a": 5.004, "c": 23.409}, "sites": [["Ba", "3a", 0, 0, 0], ["Mg", "6c", 0, 0, 0.1702], ["As", "6c", 0, 0, 0.4262], ["O", "6c", 0, 0, 0.3553], ["O", "18f", 0.0047, 0.3499, 0.2171]], "relaxed_in": "r²SCAN", "starting_structure": "a calculated one, made by putting other elements into a structure from the Materials Project or the Crystallography Open Database and relaxing it with the learned potential PET-OMat"}, "ground_state": {"method": "r²SCAN", "program": "dft", "energy_above_hull_meV_per_atom": 0, "magnetic_order": "none"}, "run_times": {"this_property": ["HSE06 single point (13 atoms, 25 k-points): 9 s on 16 vCPUs (Intel Xeon).", "HSE06 DFPT permittivity and Born charges with their ground state (13 atoms, 25 k-points, further k-points of its own for the field's response): 37 s on 16 vCPUs (Intel Xeon).", "Together these used 12 vCPU-minutes."]}}